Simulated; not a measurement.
{"formula": "Cu2HgSiTe4", "space_group": "I-42m", "property": "point defect", "of": {"defect": "Cu vacancy"}, "method": {"name": "r²SCAN+rVV10 supercell at one k-point, searched from several starting structures in PBEsol, corrected for its size, and set against HSE06's band edges, with the energies of the states that are stable or nearly so from a larger supercell of 128 atoms", "program": "VASP 6.6.1, with our DFT code for the band edges and the permittivity, and pydefect 0.10.1 for the correction", "known_error": "This sort of defect wasn't checked systematically, but donors' levels deeper than 0.1 eV were 0.4 eV from measured ones on average, and anion vacancies' 0.6 eV; formation energies were 0.5 eV off for Schottky and Frenkel pairs, nearly all in halides, and a like calculation of neutral oxygen vacancies was 0.8 eV off; those tests had no larger supercell."}, "notes": ["The remaining notes are on the crystal's structure and ground state.", "The ground state's two gaps alone don't show whether spin–orbit coupling has inverted the bands.", "r²SCAN+rVV10 puts Cu's and Ag's filled d levels too high, so such a compound's gap is typically 0.6 to 1.1 eV too narrow, and can close.", "With spin–orbit coupling a gap in r²SCAN+rVV10 is usually too narrow, unless the bands are inverted, so it needn't be nearer the real one than the gap without."], "caution": "Some of these results are doubtful; see the notes after them.", "values": {"host_band_gap_eV": 0.84, "stable_charges": [0, -1], "transition_levels": [{"charges": "0/-1", "above_valence_band_eV": 0.02, "below_conduction_band_eV": 0.82, "kind": "shallow acceptor"}], "formation_energy_with_fermi_level_at_valence_band_top_eV": {"0": 0.43, "-1": 0.45}, "formation_energy_with_fermi_level_in_mid_gap_eV": 0.03, "growth_for_these_energies": {"favours_the_defect": "most", "chemical_potentials_from_elements_at_0_K_eV": {"Cu": -0.09}, "in_equilibrium_with": ["solid Cu₃SiTe₄ from Alexandria", "solid Hg₂SiTe₄ (structure by analogy)"]}, "opposite_growth": {"chemical_potentials_from_elements_at_0_K_eV": {"Cu": -0.08}, "in_equilibrium_with": ["solid Cu₄Si from our own calculations", "solid HgTe from the Materials Project", "solid Cu₃SiTe₄ from Alexandria"], "adds_to_formation_energy_eV": 0.01}}, "structure": {"cell": {"a": 6.116, "c": 11.78}, "sites": [["Cu", "4d", 0, 0.5, 0.25], ["Hg", "2a", 0, 0, 0], ["Si", "2b", 0, 0, 0.5], ["Te", "8i", 0.2295, 0.2295, 0.3646]], "relaxed_in": "r²SCAN+rVV10", "starting_structure": "a calculated one from the Materials Project"}, "ground_state": {"method": "r²SCAN+rVV10", "program": "our DFT code", "energy_above_hull_meV_per_atom": 0, "magnetic_order": "none"}, "notes_on_the_results": {"notes": ["Charges from +1 to −1 were calculated, in a supercell of 48 atoms whose images lie 11.3 Å apart. There, at one mean-value k-point, away from Γ, VASP relaxed six defect structures with PBEsol, and then, with r²SCAN+rVV10, the best at each charge that the defect held. A relaxation stops, often at its first step in the second functional, once it is predicted to gain under 4 meV more in the first or 8 meV in the second, and that gain is counted. One that runs out of steps may have up to 50 meV left. The size correction (after Kumagai and Oba) uses a static permittivity of 13.5 to 16.0 by axis, from our DFT code's perturbation theory with r²SCAN. That functional gives this crystal a direct gap of only 0.36 eV, so the permittivity is a rough one, from a coarse k-mesh that avoids the points of high symmetry.", "Aligned by the mean electrostatic potential, HSE06's valence-band top lies 0.41 eV below r²SCAN+rVV10's, and its conduction-band bottom 0.14 eV above r²SCAN+rVV10's, whose gap is 0.30 eV with the supercell's settings. These values leave out spin–orbit coupling, which narrows the ground state's gap by 0.16 eV. Unless it is said below, a deep level stays put while those edges move, so its depth changes by that edge's shift.", "With r²SCAN+rVV10, VASP also relaxed the states that are stable or nearly so in a larger supercell, of 128 atoms whose images lie 17.0 Å apart, and corrected them likewise. That changed their energies by 0.00 eV at −1. The results include those changes, while the structures and any other state's energy are the first cell's. Counting from the valence-band top, the first cell alone gave (0/−1) shallow, about 0.024 eV from the valence-band top by a hydrogen-like model.", "The level (0/−1) is shallow: no deeper state of its hole was found by a search that began in PBEsol, and a hydrogen-like model with a calculated band mass of 0.4 free-electron masses binds it by roughly 0.024 eV.", "At a charge of −1, its 4 nearest Te (at first 2.56 Å away) move about 0.15 Å inwards.", "With the Fermi level less than 0.39 eV below the conduction-band bottom its energy is below zero, so it would form until it had pushed the Fermi level back."]}, "run_times": {"this_property": ["Our DFT code, r²SCAN single point, 2 runs (8 atoms): 7 s (75 k-points) and 16 s (200 k-points) on 4 vCPUs (AMD EPYC).", "Our DFT code, r²SCAN single point with band energies, 4 runs (8 atoms, 5×5×5 k-mesh): from 11 s (bands at 3 k-points) to 19 s (bands at 70 k-points) on 4 vCPUs (AMD EPYC), summing to 55 s.", "Our DFT code, HSE06 single point with band energies (8 atoms, 75 k-points, bands at 2 k-points): 59 s on 16 vCPUs (AMD EPYC).", "Our DFT code, HSE06 single point (8 atoms, 75 k-points): 40 s on 16 vCPUs (AMD EPYC).", "Our DFT code, r²SCAN DFPT permittivity and Born charges with their ground state (8 atoms, 75 k-points): 3.9 min on 16 vCPUs (AMD EPYC).", "Our DFT code, r²SCAN DFPT Γ-point phonons with their ground state (8 atoms, 75 k-points): 12 min on 16 vCPUs (AMD EPYC).", "pydefect, finite-size charge corrections, 6 runs: 3 to 4 s each on 4 vCPUs (AMD EPYC), summing to 21 s.", "Its runs, timed or not, include those on the perfect crystal, and any on an element, but not those behind its hull of competing phases."]}}